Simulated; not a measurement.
{"fragment": "Al(C2H5)I", "formula": "AlC2H5I", "face": "Al₃Ta(110)", "about": "Part of a network of reactions for the thermal atomic layer deposition of Al3Ta on itself. The slab was cut from the crystal at rev-vdW-DF2's lattice (a = 3.846, c = 8.550 Å), and is 8.1 Å thick, with its lowest 57% of atoms held and Al outermost. In rev-vdW-DF2 it had the lowest surface energy of 23 endings of 9 low-index faces that aren't polar, each in its smallest cell, at chemical potentials midway between those of the film's equilibria with its two neighbouring solids. In rev-vdW-DF2's tests of this slab with Cl, CO and an adatom, a finer k-mesh than the energies' moved an energy of adsorption by up to 0.01 eV (0.7%), a wider cell (where the site was the same) by 0.01 eV (0.6%), and more held layers by 0.04 eV (2.3%), where the percentages are of those energies' mean size.", "method": "Plane-wave PAW DFT. rev-vdW-DF2 made the structures and vibrations, from starts that learned potentials proposed, and r²SCAN+rVV10, optB88-vdW and RPBE are single points on those structures. optB88-vdW is close kin to rev-vdW-DF2, so their agreement shows little, and RPBE has no dispersion, so it binds large fragments too weakly. A star marks what is adsorbed. Each fragment is alone in its cell on a clean face, where a film that grows is crowded and rough. Energies are electronic, with no zero-point energy unless they say so. The slab is Al66Ta18, with its lowest 48 atoms held, in a cell of 1.40 nm² by 25 Å, with a dipole correction. Its k-mesh is 2×2 shifted for structures and 3×3 for energies, which are extrapolated from a Gaussian smearing of 0.2 eV. Each energy had a search for lower electronic states. rev-vdW-DF2's also tested for a magnet, and the other methods have spin only where it found one. Free molecules and solids were relaxed in rev-vdW-DF2 too, in cells and meshes of their own, and each method has one cutoff for them and the slab. Atoms count as bonded within 1.22 times the sum of their covalent radii plus 0.1 Å, and hollows of different stacking aren't told apart. Wavenumbers are with the slab held still, so by the reduced mass the stretch of a bond to one of its atoms is too low, by up to about half where that atom is much the lighter.", "search": "The learned potential PET-MAD relaxed 112 starts, which were made by docking it at random sites. It then tried 64 changes to the lowest. Another learned potential relaxed 144 more starts. DFT relaxed 5 of the proposed structures.", "known_errors": ["Against 9 binding energies of H, O and small molecules on Ru, Rh and Ir, derived from measurements, the mean absolute error was 0.33 eV (29% of the mean size) in rev-vdW-DF2, 0.49 (43%) in r²SCAN+rVV10, 0.33 (29%) in optB88-vdW and 0.29 (25%) in RPBE. In rev-vdW-DF2, all of them were too strong. RPBE's error is mostly that of NH₃ and two alkanes, which it binds too weakly or not at all. In rev-vdW-DF2, 7 differences between them of over 0.2 eV (0.61 on average) were 25% off, and 100% had the right sign. So rev-vdW-DF2 missed our pass mark (0.2 eV and 25%, with differences under 50% off and 85% right in sign). Trends between faces are barely tested. No measured case had a halogen, a precursor or a large ligand, or was on Mo or a compound.", "In all 26 whole reactions that were checked against tabulated enthalpies (of metal halides, carbonyls and RuO₄), all four methods put the way from the gaseous precursor to the film too far uphill, by a mean 1.6 to 1.9 eV a molecule (47% to 57% of the mean size). Their spread doesn't show this error, and how it's shared among the steps is unknown.", "A random 75 early fragments were searched again, about three times as hard and from another seed. In rev-vdW-DF2 that found a state over 0.1 eV lower (3% of a mean formation energy) in 6 of them, by at most 0.8 eV. The larger ones among them had had about 50 to 65 starts on PET-MAD, where later ones have 112."], "first_starts_that_became_something_else_on_PET-MAD": {"Al(C2H5)* + I*": 5}, "formation_energy_eV": {"reaction": "Al(solid) + 2 CH4(g) + HI(g) → Al(C2H5)I* + 2 H2(g)", "rev-vdW-DF2": -0.75, "r²SCAN+rVV10": -0.7, "optB88-vdW": -0.9, "RPBE": 0.14, "range": "1.04 eV, 167% of their mean size (0.20 eV without RPBE)", "signs": "differ, but only by RPBE's"}, "in_rev-vdW-DF2": {"bonded": "Al to 4 Al and 1 Ta; I to 1 Al", "bonds_to_the_slab_Å": {"Al1–Ta(s)": [2.69], "Al1–Al(s)": [2.92, 2.92, 3.02, 3.04], "I9–Al(s)": [2.81]}, "own_bonds_Å": {"Al1–C2": 1.99, "C2–H3": 1.1, "C2–H4": 1.11, "C2–C5": 1.54, "C5–H6": 1.1, "C5–H7": 1.1, "C5–H8": 1.1, "Al1–I9": 2.77}, "bader_charge_e": -0.28, "bader_charges_e": {"Al1": 1.17, "C2": -0.66, "H3": -0.01, "H4": -0.04, "C5": 0.03, "H6": -0.01, "H7": -0.03, "H8": -0.01, "I9": -0.73}, "work_function_eV": {"clean": 4.01, "with_it": 4.09}, "d_band_centre_of_the_bonded_atoms_when_clean_eV": 0.47, "largest_move_of_a_slab_atom_Å": 0.1, "wavenumbers_cm-1": "18 40 42 56 82 96 137 176 210 241 272 565 601 892 927 971 1162 1204 1357 1382 1436 1450 2888 2914 2941 2969 2981", "poses_and_their_eV_above_it_on_the_structures_mesh": [["Al to 4 Al and 1 Ta; I to 1 Al", 0.0], ["Al to 4 Al and 1 Ta; I to 1 Al", 0.04]], "structure_Å": "Al1 0.00 0.00 1.46; C2 1.07 0.72 2.98; H3 0.37 0.84 3.83; H4 1.42 1.74 2.75; C5 2.26 -0.16 3.37; H6 2.80 0.24 4.24; H7 2.99 -0.24 2.54; H8 1.94 -1.19 3.62; I9 -1.63 -1.75 2.85; Ta(s) -0.17 -0.03 -1.23; Al(s) 1.23 -2.20 -0.03; Al(s) -1.56 2.16 0.02; Al(s) -1.58 -2.20 0.08; Al(s) 1.22 2.18 -0.05"}, "run_times": ["a search for a fragment's poses with the learned potential PET-MAD (93 atoms): 618 s on 16 vCPUs (AMD EPYC).", "relaxations with a learned potential, and not DFT (93 atoms): 41 s on one shared H100.", "rev-vdW-DF2 relaxation of a slab, 6 runs (84 to 93 atoms): 35 to 571 s each on 16 vCPUs (AMD EPYC, Intel Xeon).", "rev-vdW-DF2 single point on a slab, with a search for lower electronic states, 3 runs (84 to 93 atoms): 18 to 367 s each on 16 vCPUs (AMD EPYC, Intel Xeon).", "r²SCAN+rVV10 single point on a slab, with a search for lower electronic states, 2 runs (84 to 93 atoms): 126 to 143 s each on 16 vCPUs (AMD EPYC).", "optB88-vdW single point on a slab, with a search for lower electronic states, 2 runs (84 to 93 atoms): 29 to 174 s each on 16 vCPUs (AMD EPYC, Intel Xeon).", "RPBE single point on a slab, with a search for lower electronic states, 2 runs (84 to 93 atoms): 28 to 57 s each on 16 vCPUs (AMD EPYC, Intel Xeon).", "rev-vdW-DF2 force constants of an adsorbate by finite differences in the DFT code, 2 runs (93 atoms): 360 to 441 s each on 16 vCPUs (AMD EPYC)."]}